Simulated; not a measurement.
{"formula": "HoCrTeO6", "space_group": "P-31c", "property": "infrared spectrum", "method": {"name": "r²SCAN+U (U = 1 eV on Cr), from the harmonic vibrations at Γ and the Born charges, with those charges from Berry phases, and with the electronic permittivity in HSE06", "program": "our DFT code", "known_error": "In our tests of r²SCAN on 200 measured infrared and Raman lines of 41 crystals, half of the frequencies were within 1.6% and nine in ten within 7%, soft ones worst, but no intensity was compared with a measurement; none of those tests used our PAW files with 4f in the core or was on a magnet."}, "notes": ["By symmetry, the optical modes are 3A1g + 8Eg, seen in Raman spectra alone; 5A2u + 9Eu, seen in infrared spectra alone; and 4A1u + 5A2g, seen in neither.", "Only a few kinds of bond are examined in naming a mode's motion, so it may also stretch others.", "The magnetic order has less symmetry than the atoms, and the modes are averaged over its domains, so any splitting that it causes is left out.", "The lines are at their harmonic, transverse frequencies. Stability away from Γ wasn't calculated. Intensities are areas, averaged over directions and for a mole of the formula as it's written. A relative one has the largest as 100, and is null where symmetry forbids the line. Brackets give the direction of the field that is absorbed. Only the main shares of the kinetic energy are given.", "The values leave out spin–orbit coupling.", "The remaining notes are on the crystal's structure and ground state.", "Ho is calculated as trivalent, with its 4f electrons held in the core, so their moment and levels are left out. Its PAW file is pslibrary's, regenerated with an added f projector that was set by agreement with VASP.", "In our tests on oxides, the gap in r²SCAN with a U missed measured ones by 0.5 eV on average, and was about as often too wide as too narrow.", "The ground state's values with spin–orbit coupling are our DFT code's without it, plus the changes that VASP finds in r²SCAN+U, since our DFT code can't add it with our PAW files that hold 4f electrons in the core.", "r²SCAN+U can choose the wrong magnetic order, or give one to a crystal that really has none."], "caution": "Some of these results are doubtful; see the notes after them.", "structure": {"cell": {"a": 5.113, "c": 9.656}, "sites": [["Ho", "2b", 0, 0, 0], ["Cr", "2c", "1/3", "2/3", 0.25], ["Te", "2d", "2/3", "1/3", 0.25], ["O", "12i", 0.009, 0.3642, 0.6395]], "relaxed_in": "r²SCAN+U (U = 1 eV on Cr)", "starting_structure": "a calculated one from the Materials Project"}, "values": {"infrared_active_lines": 14, "strongest_line_cm-1": 474, "its_intensity_km_per_mol": 2289, "total_intensity_km_per_mol": 6591, "highest_polar_longitudinal_frequency_cm-1": 749, "lines": [{"frequency_cm-1": 107, "symmetry": "Eu (⊥ c)", "relative_intensity": 0, "raman_active": false, "kinetic_energy": "Ho 98%"}, {"frequency_cm-1": 112, "symmetry": "Eg", "relative_intensity": null, "raman_active": true, "kinetic_energy": "Te 49%, O 32%, Cr 19%"}, {"frequency_cm-1": 144, "symmetry": "Eu (⊥ c)", "relative_intensity": 13, "raman_active": false, "kinetic_energy": "Ho 62%, Te 17%"}, {"frequency_cm-1": 146, "symmetry": "A2u (∥ c)", "relative_intensity": 10, "raman_active": false, "kinetic_energy": "Ho 54%, O 33%"}, {"frequency_cm-1": 148, "symmetry": "A2g", "relative_intensity": null, "raman_active": false, "kinetic_energy": "Te 58%, O 32%"}, {"frequency_cm-1": 175, "symmetry": "A1u", "relative_intensity": null, "raman_active": false, "kinetic_energy": "Ho 98%"}, {"frequency_cm-1": 213, "symmetry": "A2g", "relative_intensity": null, "raman_active": false, "kinetic_energy": "Cr 67%, Te 21%"}, {"frequency_cm-1": 217, "symmetry": "A2u (∥ c)", "relative_intensity": 0, "raman_active": false, "kinetic_energy": "Cr 53%, Te 37%"}, {"frequency_cm-1": 227, "symmetry": "Eu (⊥ c)", "relative_intensity": 1, "raman_active": false, "kinetic_energy": "O 98%"}, {"frequency_cm-1": 268, "symmetry": "Eg", "relative_intensity": null, "raman_active": true, "kinetic_energy": "O 95%"}, {"frequency_cm-1": 290, "symmetry": "A2u (∥ c)", "relative_intensity": 3, "raman_active": false, "kinetic_energy": "O 78%"}, {"frequency_cm-1": 330, "symmetry": "A2g", "relative_intensity": null, "raman_active": false, "kinetic_energy": "O 88%"}, {"frequency_cm-1": 335, "symmetry": "Eu (⊥ c)", "relative_intensity": 29, "raman_active": false, "kinetic_energy": "O 82%, Te 17%"}, {"frequency_cm-1": 354, "symmetry": "A1u", "relative_intensity": null, "raman_active": false, "kinetic_energy": "O 100%"}, {"frequency_cm-1": 354, "symmetry": "Eg", "relative_intensity": null, "raman_active": true, "kinetic_energy": "O 78%, Te 21%"}, {"frequency_cm-1": 378, "symmetry": "Eu (⊥ c)", "relative_intensity": 0, "raman_active": false, "kinetic_energy": "Cr 59%, Te 26%"}, {"frequency_cm-1": 386, "symmetry": "Eg", "relative_intensity": null, "raman_active": true, "kinetic_energy": "Cr 63%, O 19%, Te 18%"}, {"frequency_cm-1": 388, "symmetry": "A1g", "relative_intensity": null, "raman_active": true, "kinetic_energy": "O 100%"}, {"frequency_cm-1": 474, "symmetry": "Eu (⊥ c)", "relative_intensity": 100, "raman_active": false, "kinetic_energy": "O 82%, Cr 16%", "motion": "stretches Cr–O"}, {"frequency_cm-1": 489, "symmetry": "Eg", "relative_intensity": null, "raman_active": true, "kinetic_energy": "O 89%", "motion": "stretches Cr–O"}, {"frequency_cm-1": 503, "symmetry": "Eu (⊥ c)", "relative_intensity": 32, "raman_active": false, "kinetic_energy": "O 95%", "motion": "stretches Cr–O"}, {"frequency_cm-1": 512, "symmetry": "Eg", "relative_intensity": null, "raman_active": true, "kinetic_energy": "O 95%", "motion": "stretches Cr–O"}, {"frequency_cm-1": 528, "symmetry": "A2u (∥ c)", "relative_intensity": 25, "raman_active": false, "kinetic_energy": "O 73%, Cr 24%", "motion": "stretches Cr–O"}, {"frequency_cm-1": 547, "symmetry": "A2g", "relative_intensity": null, "raman_active": false, "kinetic_energy": "O 88%", "motion": "stretches Cr–O"}, {"frequency_cm-1": 585, "symmetry": "Eu (⊥ c)", "relative_intensity": 15, "raman_active": false, "kinetic_energy": "O 98%", "motion": "stretches Te–O"}, {"frequency_cm-1": 587, "symmetry": "A1g", "relative_intensity": null, "raman_active": true, "kinetic_energy": "O 100%", "motion": "stretches Cr–O"}, {"frequency_cm-1": 593, "symmetry": "A1u", "relative_intensity": null, "raman_active": false, "kinetic_energy": "O 100%", "motion": "stretches Cr–O"}, {"frequency_cm-1": 611, "symmetry": "Eg", "relative_intensity": null, "raman_active": true, "kinetic_energy": "O 98%", "motion": "stretches Te–O"}, {"frequency_cm-1": 611, "symmetry": "A2u (∥ c)", "relative_intensity": 39, "raman_active": false, "kinetic_energy": "O 85%", "motion": "stretches Te–O"}, {"frequency_cm-1": 666, "symmetry": "Eu (⊥ c)", "relative_intensity": 20, "raman_active": false, "kinetic_energy": "O 94%", "motion": "stretches Te–O"}, {"frequency_cm-1": 682, "symmetry": "Eg", "relative_intensity": null, "raman_active": true, "kinetic_energy": "O 94%", "motion": "stretches Te–O"}, {"frequency_cm-1": 715, "symmetry": "A1u", "relative_intensity": null, "raman_active": false, "kinetic_energy": "O 99%", "motion": "stretches Te–O"}, {"frequency_cm-1": 722, "symmetry": "A1g", "relative_intensity": null, "raman_active": true, "kinetic_energy": "O 100%", "motion": "stretches Te–O"}, {"frequency_cm-1": 747, "symmetry": "A2g", "relative_intensity": null, "raman_active": false, "kinetic_energy": "O 80%", "motion": "stretches Te–O"}]}, "ground_state": {"method": "r²SCAN+U", "program": "our DFT code", "energy_above_hull_meV_per_atom": 0, "magnetic_order_without_4f_moments": "antiferromagnetic"}, "notes_on_the_results": {"notes": ["The field's k-mesh was a little too coarse. So HSE06's response is corrected by half of the change that PBEsol+U shows from that mesh to a converged one, since HSE06's electronic permittivity changed by about that share in our tests. Uncorrected, the mean electronic permittivity is 3.77. In our tests HSE06's electronic permittivity was 5% below the measured one in MnO, and 7 to 25% below PBEsol+U's in four oxides.", "The Born charges, as means over directions and each element's atoms, are 4.35 for Ho, 2.94 for Cr, 5.06 for Te and −2.06 for O. A line's dipole needn't follow from the mean Born charges, since their principal values run from 1.99 to 3.41 for Cr and from −2.67 to −1.12 for O.", "The remaining notes are on the crystal's structure and ground state.", "Learned potentials relaxed some other structures of this formula and put them higher, and DFT didn't calculate them, so one may still be lower."]}, "run_times": {"this_property": ["Our DFT code, r²SCAN+U finite-difference Γ-point phonons with their ground state (36 atoms, 24 k-points, spin-polarised): 38 min on 16 vCPUs (Intel Xeon).", "Our DFT code, r²SCAN+U single point with Berry-phase polarisation, 28 runs (36 atoms, 45 k-points, spin-polarised): 28 s to 2.9 min each on 16 vCPUs, summing to 40 min.", "Our DFT code, HSE06 single point (36 atoms, 6 k-points, spin-polarised): 3.5 min on 16 vCPUs (Intel Xeon).", "Our DFT code, HSE06 DFPT permittivity and Born charges with their ground state (36 atoms, 6 k-points, spin-polarised): 27 min on 32 vCPUs (Intel Xeon).", "Our DFT code, PBEsol+U single point (36 atoms, 24 k-points, spin-polarised): 53 s on 4 vCPUs (AMD EPYC).", "Our DFT code, PBEsol+U single point (36 atoms, 90 k-points, spin-polarised): 88 s on 16 vCPUs (Intel Xeon).", "Our DFT code, PBEsol+U single point with band energies, 2 runs (36 atoms, 90 k-points, spin-polarised): 84 s (bands at 10 k-points) and 1.9 min (bands at 47 k-points) on 16 vCPUs (Intel Xeon).", "Our DFT code, PBEsol+U DFPT permittivity and Born charges with their ground state, 2 runs (36 atoms, spin-polarised): 4.1 min (6 k-points) and 6.7 min (45 k-points, 96-point k-mesh for the field's response in a reduced basis) on 16 vCPUs.", "Together these used 41 vCPU-hours."]}}